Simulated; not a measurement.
{"formula": "CuTa2Te4", "space_group": "Pm", "property": "Bader charges", "method": {"name": "r²SCAN, with Bader's analysis of the density", "program": "our DFT code", "known_error": "In our tests on over 100 crystals, our DFT code's and VASP's mean charges of an element differed by 0.01 e in the median, and by about 0.3 e at most, in perchlorates, where our DFT code's match a calculation with all the electrons."}, "notes": ["A Bader charge is not an oxidation state: in a salt it's usually smaller, and in an alloy it also counts how the atoms share the space.", "Our own script averages the atoms' charges, and gives any maximum of the density on a bond between two like atoms of a non-metal or metalloid to those atoms.", "Electrons between the atoms, as in an electride, count as an atom's unless the density has a maximum there.", "The values leave out spin–orbit coupling."], "structure": {"cell": {"a": 6.704, "b": 3.689, "c": 7.346, "beta": 107.94}, "sites": [["Cu", "1a", 0, 0, 0], ["Ta", "1a", 0.2236, 0, 0.4233], ["Ta", "1b", 0.5843, 0.5, 0.4112], ["Te", "1a", 0.4044, 0, 0.1277], ["Te", "1a", 0.9002, 0, 0.6313], ["Te", "1b", 0.4144, 0.5, 0.7042], ["Te", "1b", 0.9055, 0.5, 0.2103]], "relaxed_in": "r²SCAN", "starting_structure": "a calculated one, made by putting other elements into a structure from the Materials Project or the Crystallography Open Database and relaxing it with the learned potential PET-OMat"}, "values": {"mean_charges_e": {"Cu": 0.21, "Ta": 1.14, "Te": -0.62}, "mean_basin_volumes_Å3": {"Cu": 16.5, "Ta": 16.1, "Te": 31.0}}, "ground_state": {"method": "r²SCAN", "program": "our DFT code", "energy_above_hull_meV_per_atom": 49, "magnetic_order": "none"}, "run_times": {"this_property": ["Our DFT code, r²SCAN single point with Bader charges (7 atoms, 490 k-points): 48 s on 4 vCPUs (AMD EPYC)."]}}